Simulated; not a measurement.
{"formula": "Na2TlMnCl8", "space_group": "P-1", "property": "band gap", "method": {"name": "HSE06, without phonons or spin–orbit coupling, but for the values that name the coupling", "program": "dft", "known_error": "In our tests on 44 magnetic insulators of 3d metals, HSE06 missed the measured gap, mostly an edge of absorption, by 0.7 eV on average, and was usually too wide."}, "notes": ["The least direct gap is taken within one spin.", "HSE06's band edges were sought on its k-mesh, at points where the ground state's bands lie at or near their edges, and where its own levels pointed to a narrower gap. So a place that symmetry doesn't fix is usually taken from those bands, and is only rough.", "That is with the moments along c, and is only an estimate, since a magnet's band edges may be other states in the two methods.", "Coordinates of k are in the reciprocal axes of the conventional cell.", "The remaining notes are on the crystal's structure and ground state.", "r²SCAN+U+rVV10 can choose the wrong magnetic order, or give one to a crystal that really has none."], "caution": "The crystal's structure or ground state is in some doubt; see the notes after the results.", "values": {"band_gap_eV": 2.3, "gap_type": "indirect, but nearly direct", "valence_top_at": "zone-boundary point k = (0.5, 0, 0)", "conduction_bottom_at": "near k = (0.3, 0.14, 0.11)", "least_direct_gap_eV": 2.32, "least_direct_gap_at": "zone-boundary point k = (0.5, 0, 0)", "band_gap_with_spin_orbit_eV": 2.3, "sizes_of_the_largest_moments_within_atomic_spheres_μB": {"Mn": 3.74}}, "structure": {"cell": {"a": 6.059, "b": 6.865, "c": 7.69, "alpha": 89.51, "beta": 89.22, "gamma": 68.76}, "sites": [["Na", "2i", 0.3739, 0.4744, 0.7454], ["Tl", "1a", 0, 0, 0], ["Mn", "1b", 0, 0, 0.5], ["Cl", "2i", 0.0561, 0.2447, 0.7524], ["Cl", "2i", 0.0893, 0.2053, 0.2845], ["Cl", "2i", 0.3883, 0.7904, 0.513], ["Cl", "2i", 0.4236, 0.7721, 0.9752]], "relaxed_in": "r²SCAN+U+rVV10 (U = 1.7 eV on Mn)", "starting_structure": "a calculated one from the Alexandria database"}, "ground_state": {"method": "r²SCAN+U+rVV10", "program": "dft", "energy_above_hull_meV_per_atom": 25, "band_gap_eV": 1.21, "band_gap_with_spin_orbit_eV": 1.21, "magnetic_order": "ferromagnetic", "kind_of_order_is_decided_in_this_method": false}, "notes_on_the_results": {"notes": ["Both edges belong to the majority spin.", "Spin–orbit coupling doesn't change the gap in r²SCAN+U+rVV10 on this structure, and so is taken not to change HSE06's.", "The remaining notes are on the crystal's structure and ground state.", "The magnetic order is undecided, since the lowest states are too close to rank with confidence."]}, "run_times": {"this_property": ["HSE06 single point with band energies (12 atoms, 24 k-points, bands at 6 k-points, spin-polarised): 49 s on 16 vCPUs (Intel Xeon)."]}}